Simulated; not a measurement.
{"formula": "W3MoSe4S4", "space_group": "P-6m2", "property": "piezoelectric response", "method": {"name": "r²SCAN+rVV10, from the Berry phases and stresses of strained cells, the Born charges and the vibrations at Γ, at 0 K, with the response to a field in r²SCAN", "program": "dft", "known_error": "In our tests of r²SCAN on three crystals like wurtzite, d₃₃ was 2 to 20% from the measured one, and a soft crystal's coefficients, or those whose electrons' and atoms' parts largely cancel, can be much further off."}, "notes": ["The coefficients are the independent ones of one domain, in Voigt's notation, with x along a and y in the plane of a and b. e is for a held strain, and d for a free crystal. Both change sign in the inverted crystal.", "The values leave out spin–orbit coupling.", "The remaining notes are on the crystal's structure and ground state.", "With spin–orbit coupling a gap in r²SCAN+rVV10 is usually too narrow, so it needn't be nearer the real one than the gap without."], "caution": "Some of these results are doubtful; see the notes after them.", "values": {"largest_longitudinal_e_C_per_m2": 0.04, "largest_longitudinal_d_pC_per_N": 0.2, "largest_shear_d_pC_per_N": 0.5, "size_of_hydrostatic_d_pC_per_N": 0.0, "largest_longitudinal_g_mV_m_per_N": 1.9, "largest_thickness_coupling_k2_percent": 0.0, "largest_shear_thickness_coupling_k2_percent": 0.0, "largest_clamped_film_e31f_C_per_m2": 0.05, "largest_harvesting_figure_GPa": 0.02, "e_C_per_m2": {"e22": -0.04}, "d_pC_per_N": {"d22": -0.2}, "elastic_constants_GPa": {"C11": 225, "C12": 51.0, "C13": 10.5, "C33": 48.7, "C44": 16.0}}, "structure": {"cell": {"a": 3.232, "c": 25.639}, "sites": [["W", "1a", 0, 0, 0], ["W", "2h", "1/3", "2/3", 0.2501], ["Mo", "1b", 0, 0, 0.5], ["Se", "2h", "1/3", "2/3", 0.0659], ["Se", "2h", "1/3", "2/3", 0.4344], ["S", "2g", 0, 0, 0.19], ["S", "2g", 0, 0, 0.3103]], "relaxed_in": "r²SCAN+rVV10", "starting_structure": "a calculated one from the Alexandria database"}, "ground_state": {"method": "r²SCAN+rVV10", "program": "dft", "energy_above_hull_meV_per_atom": 14, "magnetic_order": "none"}, "notes_on_the_results": {"notes": ["The longitudinal e is largest in size along the lattice's [1 −1 0], at −0.04 C/m². Of that, +0.01 comes from the electrons with the atoms held, and −0.05 from the atoms' shifts, to which the vibration at 293 cm⁻¹ (62% Mo and 38% Se, by kinetic energy) gives −0.04.", "A plate's most nearly longitudinal thickness vibration has a coupling k² of under 0.1%, however the plate is cut. A shear thickness vibration's k² is under 0.1% in any cut.", "In a film that its substrate holds in the plane, the transverse coefficient e₃₁,f, which is the charge on its faces for a stretch in the plane, is up to 0.05 C/m² in size, with the film's normal along the lattice's [1 −1 0]. With that normal, e₃₁,f is +0.05 C/m² for a stretch along (x, y, z) = (0.50, 0.87, 0.00), against 0.00 for one across that. Of the +0.05, −0.02 comes from the electrons with the atoms held, and +0.07 from the atoms' shifts, to which the vibration at 293 cm⁻¹ (62% Mo and 38% Se, by kinetic energy) gives +0.05. The harvesting figure e₃₁,f²/ε is under 0.1 GPa.", "In size, the largest longitudinal d is 0.2 pC/N, along the lattice's [1 −1 0]. The largest voltage coefficient g of a plate with electrodes on its faces, which is d over the free crystal's permittivity, both along its normal, is 1.9 mV m/N, along the lattice's [1 −1 0]. The largest shear coefficient of any cut is 0.5 pC/N in size, with the field along a, and the shear in a plane that contains the field. The crystal isn't polar, so an equal pressure on all sides gives no polarisation.", "No total e here reaches 0.1 C/m², and two programs' values can differ by 0.02 C/m², so e and the figures that follow from it are rough.", "The lowest vibration at Γ, at 16 cm⁻¹, is too near zero to tell whether the crystal would distort.", "The remaining notes are on the crystal's structure and ground state.", "The crystal's relaxation began in space group P3m1 with 12 atoms in the primitive cell, and ended within 0.03 Å of the higher symmetry of space group P-6m2.", "At its size, the gap in r²SCAN+rVV10 is typically 20 to 40% too narrow, by our tests, and can be under half the real one."]}, "run_times": {"this_property": ["r²SCAN+rVV10 finite-difference Γ-point phonons with their ground state (12 atoms, 200 k-points): 3.2 min on 16 vCPUs (Intel Xeon).", "r²SCAN DFPT permittivity and Born charges with their ground state (12 atoms, 200 k-points, further k-points of its own for the field's response): 44 s on 16 vCPUs (AMD EPYC).", "r²SCAN+rVV10 single point with Berry-phase polarisation, 3 runs (12 atoms, 392 k-points): 46 to 73 s each on 4 vCPUs (Intel Xeon), summing to 2.8 min.", "r²SCAN+rVV10 single point with Berry-phase polarisation, 2 runs (12 atoms, 392 k-points): 28 to 32 s each on 16 vCPUs (Intel Xeon).", "Together these used 91 vCPU-minutes."]}}